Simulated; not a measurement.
{"formula": "Ca2SnO4", "space_group": "P4_2/ncm", "property": "Mössbauer parameters", "of": {"nucleus": "119Sn"}, "method": {"name": "r²SCAN", "program": "dft", "known_error": "In our tests its isomer shifts missed 27 measured ones by 0.12 mm/s on average, and its splittings were typically a quarter off, and too large for tin(II)."}, "notes": ["The parameters are for atoms at rest. Velocities are for the γ ray of 23.87 keV. The splitting has the sign of eQVzz, for the excited level's tabulated quadrupole moment Q of −132 mb (Stone, IAEA, INDC(NDS)-0833, 2021).", "The isomer shift is against CaSnO₃ or SnO₂, from the density at the nucleus by a straight line that is fitted to the measured shifts of 27 sites. How well it ranks similar crystals hasn't been tested.", "Spin–orbit coupling is left out, which can move the gradients at and beside Sn. In our tests it moved some heavy elements' by next to nothing, and Bi's in Bi₂Se₃ by over half.", "The remaining notes are on the crystal's structure and ground state.", "The gap in r²SCAN is typically 20 to 30% too narrow, by our tests."], "structure": {"origin_choice": 2, "cell": {"a": 5.722, "c": 11.599}, "sites": [["Ca", "8i", 0.0247, 0.0247, 0.1494], ["Sn", "4c", 0, 0, 0.5], ["O", "4a", 0.75, 0.25, 0], ["O", "4e", 0.25, 0.25, 0.4542], ["O", "8i", 0.0641, 0.0641, 0.6698]], "relaxed_in": "r²SCAN", "starting_structure": "a guess, made by putting other elements into another crystal's structure, and relaxing or resizing it with learned potentials"}, "values": {"sites": {"Sn": {"isomer_shift_mm_per_s": 0.09, "quadrupole_splitting_mm_per_s": 0.75, "Vzz_1e21_V_per_m2": -8.64, "asymmetry": 0.52, "Vzz_axis": "towards a neighbouring O"}}}, "ground_state": {"method": "r²SCAN", "program": "dft", "energy_above_hull_meV_per_atom": 74, "magnetic_order": "none"}, "notes_on_the_results": {"notes": ["By Löwdin's projections, Sn's valence shell holds 0.78 s and 1.55 p electrons, of which the p orbital along the axis of Vzz holds 0.53 electrons, and the two across it 0.51 each on average. These counts move charge from anions to cations, so they compare only between sites with like neighbours, and to about 0.03 electron. In our tests an imbalance of under 0.2 electron followed the gradient poorly. In a few test crystals an s electron was worth about +3.6 mm/s of shift, and a p electron −0.4.", "The remaining notes are on the crystal's structure and ground state.", "The crystal lies 74 meV per atom above another structure of this formula, a measured one (COD 1529022) in space group Pbam."]}, "run_times": {"this_property": ["r²SCAN single point with electric field gradients (28 atoms, 100 k-points): 22 s on 4 vCPUs (AMD EPYC).", "r²SCAN single point (28 atoms, 100 k-points): 37 s on 4 vCPUs (AMD EPYC).", "Together these used 3.9 vCPU-minutes."]}}